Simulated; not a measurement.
{"formula": "CuAl2", "space_group": "Pnma", "property": "Bader charges", "method": {"name": "r²SCAN, with Bader's analysis of the density", "program": "our DFT code", "known_error": "In our tests on over 100 crystals, our DFT code's and VASP's mean charges of an element differed by 0.01 e in the median, and by about 0.3 e at most, in perchlorates, where our DFT code's match a calculation with all the electrons."}, "notes": ["Sites are numbered by element in the order of the structure's list, and are given only where an element's atoms differ by 0.05 e or more.", "A Bader charge is not an oxidation state: in a salt it's usually smaller, and in an alloy it also counts how the atoms share the space.", "Our own script averages the atoms' charges, and gives any maximum of the density on a bond between two like atoms of a non-metal or metalloid to those atoms.", "Electrons between the atoms, as in an electride, count as an atom's unless the density has a maximum there."], "structure": {"cell": {"a": 6.119, "b": 3.834, "c": 7.455}, "sites": [["Cu", "4c", 0.2526, 0.25, 0.1443], ["Al", "4c", 0.0471, 0.25, 0.833], ["Al", "4c", 0.1491, 0.25, 0.4543]], "relaxed_in": "r²SCAN", "starting_structure": "a calculated one from the Alexandria database"}, "values": {"mean_charges_e": {"Cu": -2.54, "Al": 1.27}, "charges_of_unlike_sites_e": {"Al1": 1.16, "Al2": 1.38}, "mean_basin_volumes_Å3": {"Cu": 23.8, "Al": 10.0}}, "ground_state": {"method": "r²SCAN", "program": "our DFT code", "energy_above_hull_meV_per_atom": 115, "magnetic_order": "none"}, "notes_on_the_results": {"notes": ["The remaining notes are on the crystal's structure and ground state.", "The crystal lies 115 meV per atom above another structure of this formula, one from the Materials Project in space group Fm-3m."]}, "run_times": {"this_property": ["Our DFT code, r²SCAN single point with Bader charges (12 atoms, 500 k-points): 37 s on 4 vCPUs (AMD EPYC)."]}}